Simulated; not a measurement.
{"formula": "C9H6OS", "space_group": "Pc", "property": "effective masses", "method": {"name": "r²SCAN+rVV10 without spin–orbit coupling or phonons, as the bare bands' conductivity masses, averaged over each edge's carriers at 300 K", "program": "The DFT code and BoltzTraP2 26.3.1"}, "notes": ["A carrier's mass is the harmonic mean over directions.", "The distance to the next band is the least at one k-point, among the states within 0.1 eV of the edge.", "A density-of-states mass gives the effective density of states at 300 K, and can lie under the conductivity mass where a band isn't parabolic.", "The remaining notes are on the crystal's structure and ground state.", "In a crystal of molecules, the gap in r²SCAN+rVV10 was typically 35 to 45% narrower than by G₀W₀ in our tests."], "values": {"electron_mass_mₑ": 6.0, "electron_masses_by_direction_mₑ": {"at 2° from c": 3.9, "at 2° from the normal to the bc plane": 7.9, "along b": 8.3}, "electron_density_of_states_mass_mₑ": 6.5, "effective_density_of_conduction_states_at_300_K_per_cm3": 4.1e+20, "conduction_bottom_at": "Γ", "distance_to_the_next_conduction_band_eV": 0.0, "hole_mass_mₑ": 4.9, "hole_masses_by_direction_mₑ": {"at 3° from the normal to the bc plane": 2.7, "at 3° from c": 8.0, "along b": 8.4}, "hole_density_of_states_mass_mₑ": 3.9, "effective_density_of_valence_states_at_300_K_per_cm3": 1.9e+20, "valence_top_at": "Γ", "distance_to_the_next_valence_band_eV": 0.0}, "structure": {"cell": {"a": 3.736, "b": 8.411, "c": 11.207, "beta": 94.91}, "sites": [["C", "2a", 0, 0.0178, 0], ["C", "2a", 0.1516, 0.0261, 0.1221], ["C", "2a", 0.2244, 0.301, 0.5269], ["C", "2a", 0.2637, 0.4576, 0.4891], ["C", "2a", 0.3121, 0.0954, 0.6858], ["C", "2a", 0.3527, 0.2544, 0.6436], ["C", "2a", 0.4318, 0.4317, 0.0662], ["C", "2a", 0.5218, 0.3695, 0.7203], ["C", "2a", 0.5596, 0.4757, 0.1823], ["H", "2a", 0.1298, 0.1421, 0.1633], ["H", "2a", 0.1628, 0.4923, 0.3993], ["H", "2a", 0.4199, 0.0729, 0.7774], ["H", "2a", 0.4682, 0.3115, 0.0348], ["H", "2a", 0.6234, 0.3322, 0.8095], ["H", "2a", 0.6904, 0.3881, 0.2423], ["O", "2a", 0.8565, 0.1286, 0.9431], ["S", "2a", 0.0204, 0.1678, 0.4238]], "relaxed_in": "r²SCAN+rVV10", "starting_structure": "a measured one from the Crystallography Open Database"}, "ground_state": {"method": "r²SCAN+rVV10", "program": "dft", "energy_above_hull_meV_per_atom": 196, "magnetic_order": "none"}, "notes_on_the_results": {"notes": ["The remaining notes are on the crystal's structure and ground state.", "Its volume ends 6% smaller than in the measured structure from which it began. The calculation leaves out thermal and zero-point expansion."], "on_the_method": {"known_error": "We have no test on crystals of molecules or on bands as narrow as its electrons' and holes', whose masses depend strongly on the functional, and whose real carriers often hop as small polarons."}}, "run_times": {"this_property": ["r²SCAN+rVV10 single point with band energies, 5 runs (34 atoms, 24 k-points): from 16 s (bands at 55 k-points) to 49 s (bands at 320 k-points) on 16 vCPUs, summing to 2.5 min.", "BoltzTraP2, band interpolation and Boltzmann transport (34 atoms, 6 bands, 437 irreducible k-points): 5 s on 4 vCPUs (AMD EPYC).", "Together these used 40 vCPU-minutes."]}}